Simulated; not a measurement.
{"material": "amorphous SiO₂/largely crystalline HfO₂ with an oxide layer of 50% Ge and 50% Ti", "family": "dipole layers between amorphous silica and largely crystalline hafnia", "design": {"dopant": "Ge", "codopant": "Ti", "share": 50}, "added_cations_1e14_per_cm2": {"Ge": 3.63, "Ti": 3.63}, "method": "Learned potentials made this structure. NEP89 quenched the two films, and PET-MAD relaxed them, and then, with every mass set to 25 u, melted the middle of the stack at 5000 K, held it at 3200 K for 4.5 ps, cooled it to 1400 K in 9 ps and then to 100 K, and relaxed it. r²SCAN at 500 eV (PAW, Γ point, dipole correction) then relaxed it for up to 12 steps, towards 0.12 eV/Å. Atoms tagged 0 stayed where the potentials put them, and those tagged 2 moved as one body. The undoped stacks' and crystalline oxides' values were calculated beforehand in the DFT code, with the same PAW files. A threshold shift is the vacuum step of a blank, which is the same stack with a layer of HfO₂, less this stack's.", "check_against_measurements": "This method missed its check: for six elements, differences between mean shifts were 0.32 V off, where 0.25 was allowed and predicting no change gives 0.44. That supports a large change's direction, and not its size. The other quantities are unchecked. No measured shift was compared for Ge. Measured with Ti alone, in other stacks: about +0.25 V for 1 nm of its oxide (Maeng et al., Applied Physics Letters 96, 082905, 2010).", "limits": "There is no silicon channel, gate metal or fixed charge, and the layer was put at the interface by hand. The potentials have no explicit long-range electrostatics. PET-MAD's energies favour large dipoles more than r²SCAN's do, so it probably exaggerates differences between layers. The slab's free faces can set its gap. The melt's height is fixed by an assumed volume for each oxide, which the added thickness mostly repeats.", "note": "This is one small glass. Its step scatters from glass to glass by 0.6 to 1.2 V, depending on the layer, so only the mean of many is a prediction. A state's shares are as the DFT code divides it among the atoms, and another division would give other shares.", "zero_of_the_shifts": "The blank only adds HfO₂ to HfO₂, which should shift nothing, yet its vacuum step lies 0.26 ± 0.05 V from that of the stack with no layer, for an unknown cause. So the zero of these shifts is unsure by about that much, and those from the blank were mostly more negative than the measured ones. This layer's mean shift is negative from the blank and positive from the stack with no layer, so the calculation doesn't show which way it moves a threshold.", "threshold_shift_of_all_cells_V": {"mean": -0.12, "standard_error": 0.07, "cells": 124, "mean_from_the_stack_with_no_layer": 0.134}, "r2SCAN": {"vacuum_step_hafnia_less_silica_eV": -1.705, "slab_gap_eV": 3.313, "highest_filled_state_shares": {"O": 0.94, "Si": 0.0, "Hf": 0.05, "Ti": 0.0, "Ge": 0.0}, "lowest_empty_state_shares": {"O": 0.23, "Si": 0.01, "Hf": 0.05, "Ti": 0.7, "Ge": 0.01}, "threshold_shift_V": 0.009, "largest_force_left_eV_per_angstrom": 0.047, "dopants": {"Ge": {"effective_coordination_number": 4.12, "oxygen_bond_angstrom": 1.771, "share_of_its_oxygens_on_Si": 0.21, "share_of_its_oxygens_on_Hf": 0.57}, "Ti": {"effective_coordination_number": 4.38, "oxygen_bond_angstrom": 1.88, "share_of_its_oxygens_on_Si": 0.11, "share_of_its_oxygens_on_Hf": 0.72}}, "Si_O_Si_bridges": 44, "oxygens_on_one_Si": 8, "O_O_bonds": 0}, "structure_from_the_learned_potentials": {"cell_angstrom": [10.5, 10.5, 29.0], "elements": "O O O O O Si Si O O O O O O O Si O O Si O O O Si Si Si Si O O Si O O O Si O Si O O O O O O O Si O O O Si O Si O O Si Si O O Si O Si O O Si Si O O O Si O Si O O Si O Si O O O O Hf Hf O Hf Hf O O O O O O O O Hf O O Hf Hf O Hf O Hf Hf O O O Hf O Hf Hf O Hf O Hf O O O O Hf O Hf Hf O Hf O Hf O Hf O O O O O O O O O O O O O O O Hf Hf Hf O O Ti O O O O O O Ti O O O Ti O Ge O Ge O O Ge O Ge O Ti O", "tags": "000100001100000111100001011101001111100100100110101111101101001110011110211212212211111222212122211111211222112122121222111211122212112221212112111111111111111111111111", "positions_angstrom": [[8.595, 2.858, 5.189], [7.49, 2.323, 7.499], [4.572, 2.184, 7.784], [4.836, 6.593, 11.563], [8.938, 7.068, 8.44], [7.246, 3.088, 6.09], [4.482, 1.883, 6.194], [7.182, 4.684, 6.373], [1.968, 0.736, 18.215], [5.557, 10.365, 8.608], [0.291, 10.341, 7.854], [3.583, 8.041, 5.737], [9.866, 8.601, 6.147], [5.073, 6.066, 6.301], [10.054, 2.414, 5.791], [10.221, 4.67, 11.524], [2.187, 5.898, 11.912], [5.091, 1.38, 9.091], [3.734, 0.75, 9.833], [5.875, 2.416, 5.51], [7.478, 7.368, 6.339], [3.532, 6.531, 6.341], [8.811, 2.454, 8.421], [5.414, 8.05, 11.149], [6.568, 6.095, 6.876], [8.868, 3.742, 9.366], [1.227, 9.683, 12.089], [4.875, 3.396, 13.478], [2.935, 6.519, 7.862], [3.473, 4.93, 9.884], [10.207, 0.818, 5.453], [3.209, 9.513, 6.325], [4.17, 4.282, 12.352], [10.397, 8.901, 11.621], [0.042, 7.301, 11.583], [3.293, 10.075, 13.542], [8.989, 1.145, 9.347], [2.65, 5.409, 5.528], [6.499, 6.269, 8.497], [6.144, 2.119, 10.073], [4.184, 0.282, 5.949], [2.167, 3.931, 6.068], [1.018, 5.79, 9.573], [8.343, 9.506, 7.966], [10.048, 2.59, 7.401], [7.64, 6.832, 9.499], [5.613, 2.235, 12.643], [9.527, 10.202, 8.863], [7.832, 3.391, 11.723], [0.786, 3.398, 5.365], [3.679, 5.462, 11.418], [1.767, 0.03, 13.377], [9.968, 9.364, 10.143], [4.235, 8.577, 10.166], [0.743, 5.912, 11.18], [2.064, 4.099, 7.703], [4.094, 9.785, 9.141], [1.774, 1.651, 13.027], [1.741, 9.798, 5.729], [8.768, 4.372, 10.841], [8.673, 8.107, 7.171], [3.147, 9.31, 7.927], [8.073, 5.807, 10.651], [5.523, 9.064, 12.411], [4.801, 9.58, 13.787], [3.262, 2.797, 5.664], [2.335, 5.307, 8.774], [6.859, 7.986, 10.371], [5.625, 0.312, 14.471], [6.795, 2.144, 11.573], [9.233, 9.27, 12.683], [0.245, 10.005, 6.263], [3.905, 2.688, 23.744], [2.444, 2.726, 19.688], [0.897, 4.271, 14.22], [1.464, 2.687, 23.805], [6.189, 2.635, 18.612], [2.613, 4.437, 23.379], [9.113, 7.936, 21.79], [8.842, 1.049, 19.656], [0.024, 6.186, 22.28], [9.154, 9.692, 23.741], [0.519, 2.366, 15.841], [10.272, 4.28, 17.853], [7.413, 4.334, 17.95], [4.95, 2.704, 20.209], [10.323, 2.733, 20.057], [9.153, 2.691, 23.743], [6.712, 2.689, 23.798], [2.612, 0.937, 23.378], [6.393, 0.939, 21.98], [4.922, 6.189, 20.144], [7.859, 4.438, 23.372], [0.962, 2.631, 18.236], [1.463, 9.685, 23.803], [0.026, 2.688, 22.274], [9.116, 0.945, 21.787], [9.068, 4.51, 19.586], [3.544, 0.893, 19.719], [2.502, 9.594, 19.977], [7.622, 5.972, 19.91], [7.338, 0.961, 18.212], [2.612, 7.936, 23.38], [9.068, 4.873, 15.441], [7.347, 3.995, 15.868], [5.274, 6.189, 22.27], [6.388, 4.439, 21.981], [7.86, 7.938, 23.372], [3.759, 2.894, 14.536], [3.497, 4.441, 19.78], [3.865, 0.939, 21.793], [7.775, 2.782, 19.926], [6.712, 6.189, 23.796], [3.906, 9.691, 23.75], [3.987, 3.898, 16.213], [3.864, 7.943, 21.793], [3.39, 7.702, 19.661], [7.862, 0.939, 23.37], [1.141, 0.938, 21.989], [0.028, 9.686, 22.274], [5.988, 4.179, 14.388], [8.616, 7.766, 19.748], [4.386, 7.398, 17.874], [5.275, 2.688, 22.271], [6.82, 7.986, 18.659], [7.813, 9.771, 19.93], [2.381, 6.022, 19.751], [1.139, 4.439, 21.993], [1.465, 6.186, 23.811], [3.908, 6.189, 23.747], [4.897, 0.941, 18.341], [6.713, 9.69, 23.798], [9.3, 7.322, 17.928], [10.312, 9.775, 19.947], [9.11, 4.445, 21.788], [3.861, 4.443, 21.79], [9.154, 6.188, 23.752], [2.296, 3.766, 17.168], [1.141, 7.933, 21.992], [9.863, 0.686, 15.938], [5.274, 9.69, 22.275], [6.18, 6.084, 18.488], [0.793, 10.374, 14.665], [6.39, 7.94, 21.981], [6.61, 0.731, 15.928], [6.248, 6.045, 16.392], [9.922, 1.273, 17.935], [4.742, 8.305, 14.774], [6.238, 9.735, 16.814], [0.768, 6.532, 16.018], [0.069, 9.5, 17.079], [4.748, 7.06, 16.06], [7.58, 0.77, 11.938], [5.745, 2.62, 16.529], [4.796, 4.387, 18.202], [6.311, 9.832, 18.714], [1.645, 8.086, 18.281], [8.63, 0.298, 13.229], [10.09, 6.19, 20.205], [0.279, 7.705, 17.168], [9.621, 1.732, 13.673], [3.67, 5.742, 15.592], [0.701, 2.572, 14.024], [8.123, 2.109, 15.906], [1.127, 9.768, 18.749], [5.007, 9.623, 20.09], [0.245, 4.757, 15.945], [8.212, 10.354, 14.909]]}, "structure_after_r2SCAN": {"cell_angstrom": [10.5, 10.5, 29.0], "elements": "O O O O O Si Si O O O O O O O Si O O Si O O O Si Si Si Si O O Si O O O Si O Si O O O O O O O Si O O O Si O Si O O Si Si O O Si O Si O O Si Si O O O Si O Si O O Si O Si O O O O Hf Hf O Hf Hf O O O O O O O O Hf O O Hf Hf O Hf O Hf Hf O O O Hf O Hf Hf O Hf O Hf O O O O Hf O Hf Hf O Hf O Hf O Hf O O O O O O O O O O O O O O O Hf Hf Hf O O Ti O O O O O O Ti O O O Ti O Ge O Ge O O Ge O Ge O Ti O", "tags": "000100001100000111100001011101001111100100100110101111101101001110011110211212212211111222212122211111211222112122121222111211122212112221212112111111111111111111111111", "positions_angstrom": [[8.595, 2.858, 5.189], [7.49, 2.323, 7.499], [4.572, 2.184, 7.784], [4.801, 6.52, 11.563], [8.938, 7.068, 8.44], [7.246, 3.088, 6.09], [4.482, 1.883, 6.194], [7.182, 4.684, 6.373], [1.949, 0.31, 18.224], [5.562, 10.331, 8.563], [0.291, 10.341, 7.854], [3.583, 8.041, 5.737], [9.866, 8.601, 6.147], [5.073, 6.066, 6.301], [10.054, 2.414, 5.791], [10.194, 4.569, 11.525], [2.152, 5.787, 11.929], [5.101, 1.341, 9.061], [3.767, 0.709, 9.832], [5.875, 2.416, 5.51], [7.478, 7.368, 6.339], [3.532, 6.531, 6.341], [8.811, 2.454, 8.421], [5.405, 7.963, 11.143], [6.568, 6.095, 6.876], [8.846, 3.737, 9.36], [1.246, 9.42, 12.08], [4.838, 3.211, 13.444], [2.935, 6.519, 7.862], [3.461, 4.898, 9.885], [10.207, 0.818, 5.453], [3.209, 9.513, 6.325], [4.171, 4.198, 12.373], [10.368, 8.766, 11.568], [-0.034, 7.172, 11.516], [3.225, 9.664, 13.7], [8.998, 1.145, 9.351], [2.65, 5.409, 5.528], [6.499, 6.269, 8.497], [6.18, 2.055, 10.029], [4.184, 0.282, 5.949], [2.167, 3.931, 6.068], [1.002, 5.728, 9.569], [8.343, 9.506, 7.966], [10.048, 2.59, 7.401], [7.65, 6.8, 9.504], [5.549, 2.071, 12.558], [9.527, 10.202, 8.863], [7.797, 3.308, 11.716], [0.786, 3.398, 5.365], [3.658, 5.375, 11.435], [1.739, -0.321, 13.427], [9.983, 9.334, 10.119], [4.263, 8.531, 10.144], [0.719, 5.801, 11.172], [2.064, 4.099, 7.703], [4.117, 9.748, 9.133], [1.788, 1.299, 13.115], [1.741, 9.798, 5.729], [8.731, 4.314, 10.854], [8.673, 8.107, 7.171], [3.147, 9.31, 7.927], [8.046, 5.752, 10.654], [5.499, 8.933, 12.438], [4.777, 9.284, 13.853], [3.262, 2.797, 5.664], [2.335, 5.307, 8.774], [6.86, 7.935, 10.393], [5.528, 0.06, 14.539], [6.784, 2.04, 11.544], [9.195, 9.124, 12.612], [0.245, 10.005, 6.263], [3.87, 2.238, 23.746], [2.422, 2.297, 19.69], [0.913, 3.908, 14.3], [1.429, 2.237, 23.807], [6.163, 2.228, 18.623], [2.578, 3.986, 23.381], [9.078, 7.486, 21.792], [8.81, 0.626, 19.655], [-0.01, 5.736, 22.282], [9.119, 9.241, 23.743], [0.509, 1.956, 15.899], [10.252, 3.859, 17.872], [7.398, 3.926, 17.977], [4.918, 2.263, 20.209], [10.293, 2.29, 20.062], [9.118, 2.24, 23.745], [6.677, 2.238, 23.8], [2.577, 0.486, 23.38], [6.358, 0.489, 21.982], [4.895, 5.76, 20.151], [7.824, 3.988, 23.374], [0.944, 2.205, 18.241], [1.429, 9.234, 23.806], [-0.008, 2.238, 22.277], [9.081, 0.494, 21.789], [9.036, 4.082, 19.594], [3.524, 0.461, 19.714], [2.465, 9.169, 20.001], [7.598, 5.552, 19.929], [7.313, 0.558, 18.203], [2.577, 7.485, 23.383], [9.048, 4.492, 15.463], [7.323, 3.649, 15.884], [5.24, 5.738, 22.272], [6.354, 3.989, 21.983], [7.825, 7.487, 23.375], [3.724, 2.671, 14.485], [3.463, 4.019, 19.784], [3.83, 0.489, 21.795], [7.734, 2.349, 19.943], [6.678, 5.739, 23.798], [3.871, 9.241, 23.752], [3.956, 3.559, 16.221], [3.829, 7.492, 21.796], [3.373, 7.29, 19.66], [7.827, 0.489, 23.372], [1.106, 0.487, 21.991], [-0.007, 9.236, 22.276], [5.987, 3.879, 14.394], [8.598, 7.344, 19.749], [4.392, 7.0, 17.878], [5.24, 2.238, 22.274], [6.826, 7.558, 18.651], [7.773, 9.356, 19.924], [2.366, 5.61, 19.755], [1.104, 3.989, 21.995], [1.431, 5.736, 23.813], [3.873, 5.738, 23.749], [4.882, 0.518, 18.33], [6.678, 9.239, 23.8], [9.303, 6.904, 17.941], [10.278, 9.325, 19.941], [9.075, 3.994, 21.79], [3.827, 3.992, 21.793], [9.119, 5.737, 23.754], [2.283, 3.375, 17.19], [1.106, 7.482, 21.994], [9.812, 0.3, 15.948], [5.239, 9.239, 22.277], [6.16, 5.669, 18.512], [0.703, 10.008, 14.661], [6.356, 7.489, 21.984], [6.575, 0.4, 15.969], [6.238, 5.634, 16.413], [9.894, 0.857, 17.947], [4.844, 7.96, 14.774], [6.276, 9.332, 16.793], [0.75, 6.144, 16.011], [0.036, 9.1, 17.085], [4.778, 6.703, 16.066], [7.573, 0.672, 11.92], [5.706, 2.256, 16.53], [4.774, 3.977, 18.218], [6.295, 9.406, 18.69], [1.646, 7.678, 18.254], [8.574, 0.113, 13.209], [10.066, 5.742, 20.208], [0.266, 7.314, 17.161], [9.602, 1.488, 13.705], [3.663, 5.413, 15.62], [0.709, 2.215, 14.098], [8.09, 1.758, 15.947], [1.105, 9.341, 18.754], [4.974, 9.173, 20.068], [0.218, 4.381, 15.993], [8.147, 10.067, 14.855]]}, "run_times": ["melt and quench of 2 cells with the learned potential PET-MAD, 64 runs (168 atoms): 2,103 to 5,665 s each on 4 vCPUs (AMD EPYC, Intel Xeon).", "r²SCAN relaxation, 126 runs (168 atoms): 106 to 608 s each on 16 vCPUs (AMD EPYC, Intel Xeon).", "HSE06 single point, 4 runs (168 atoms): 455 to 755 s each on 16 vCPUs (AMD EPYC)."]}